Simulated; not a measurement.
{"formula": "Mg18Al11", "space_group": "Cm", "property": "electric field gradients and quadrupole couplings", "method": {"name": "r²SCAN", "program": "dft", "known_error": "In our tests on 74 crystals, 83 quadrupole couplings of various elements lay typically 10% from the measured ones, and within 25% four times in five, though small ones can be far off."}, "notes": ["The gradients are for atoms at rest. Vzz is the tensor's principal value of largest size. A coupling is the size of eQVzz/h, for the isotope's tabulated quadrupole moment Q (Stone, IAEA, INDC(NDS)-0833, 2021). A site's number counts its element's sites in the structure's order."], "caution": "Some of these results are doubtful; see the notes after them.", "values": {"sites": {"Mg1": {"Vzz_1e21_V_per_m2": 0.24, "asymmetry": 0.26, "isotope": "25Mg", "quadrupole_coupling_size_MHz": 1.13, "highest_NQR_line_MHz": 0.335}, "Mg2": {"Vzz_1e21_V_per_m2": -0.12, "asymmetry": 0.64, "isotope": "25Mg", "quadrupole_coupling_size_MHz": 0.572, "highest_NQR_line_MHz": 0.161}, "Mg3": {"Vzz_1e21_V_per_m2": -0.45, "asymmetry": 0.87, "isotope": "25Mg", "quadrupole_coupling_size_MHz": 2.17, "highest_NQR_line_MHz": 0.587}, "Mg4": {"Vzz_1e21_V_per_m2": 0.17, "asymmetry": 0.54, "isotope": "25Mg", "quadrupole_coupling_size_MHz": 0.8, "highest_NQR_line_MHz": 0.228}, "Mg5": {"Vzz_1e21_V_per_m2": 0.42, "asymmetry": 0.74, "isotope": "25Mg", "quadrupole_coupling_size_MHz": 2.02, "highest_NQR_line_MHz": 0.558}, "Mg6": {"Vzz_1e21_V_per_m2": 0.23, "asymmetry": 0.35, "isotope": "25Mg", "quadrupole_coupling_size_MHz": 1.1, "highest_NQR_line_MHz": 0.323}, "Mg7": {"Vzz_1e21_V_per_m2": -0.5, "asymmetry": 0.89, "isotope": "25Mg", "quadrupole_coupling_size_MHz": 2.42, "highest_NQR_line_MHz": 0.65}, "Mg8": {"Vzz_1e21_V_per_m2": 0.39, "asymmetry": 0.75, "isotope": "25Mg", "quadrupole_coupling_size_MHz": 1.87, "highest_NQR_line_MHz": 0.515}, "Mg9": {"Vzz_1e21_V_per_m2": -0.43, "asymmetry": 0.89, "isotope": "25Mg", "quadrupole_coupling_size_MHz": 2.08, "highest_NQR_line_MHz": 0.56}, "Mg10": {"Vzz_1e21_V_per_m2": 0.23, "asymmetry": 0.85, "isotope": "25Mg", "quadrupole_coupling_size_MHz": 1.09, "highest_NQR_line_MHz": 0.297}, "Mg11": {"Vzz_1e21_V_per_m2": 0.42, "asymmetry": 0.95, "isotope": "25Mg", "quadrupole_coupling_size_MHz": 2.01, "highest_NQR_line_MHz": 0.537}, "Mg12": {"Vzz_1e21_V_per_m2": 0.46, "asymmetry": 0.96, "isotope": "25Mg", "quadrupole_coupling_size_MHz": 2.19, "highest_NQR_line_MHz": 0.583}, "Al1": {"Vzz_1e21_V_per_m2": 0.37, "asymmetry": 0.89, "Vzz_axis": "along b", "isotope": "27Al", "quadrupole_coupling_size_MHz": 1.31, "highest_NQR_line_MHz": 0.353}, "Al2": {"Vzz_1e21_V_per_m2": -0.2, "asymmetry": 1.0, "isotope": "27Al", "quadrupole_coupling_size_MHz": 0.718, "highest_NQR_line_MHz": 0.19}, "Al3": {"Vzz_1e21_V_per_m2": -0.22, "asymmetry": 0.65, "Vzz_axis": "at 56° to its shortest bond (to Al)", "isotope": "27Al", "quadrupole_coupling_size_MHz": 0.766, "highest_NQR_line_MHz": 0.215}, "Al4": {"Vzz_1e21_V_per_m2": -0.27, "asymmetry": 0.77, "Vzz_axis": "at 79° to its shortest bond (to Al)", "isotope": "27Al", "quadrupole_coupling_size_MHz": 0.943, "highest_NQR_line_MHz": 0.259}, "Al5": {"Vzz_1e21_V_per_m2": -0.25, "asymmetry": 0.9, "Vzz_axis": "towards a neighbouring Mg", "isotope": "27Al", "quadrupole_coupling_size_MHz": 0.87, "highest_NQR_line_MHz": 0.234}, "Al6": {"Vzz_1e21_V_per_m2": -0.29, "asymmetry": 0.65, "Vzz_axis": "at 50° to its shortest bond (to Al)", "isotope": "27Al", "quadrupole_coupling_size_MHz": 1.04, "highest_NQR_line_MHz": 0.291}}}, "structure": {"cell": {"a": 10.513, "b": 14.824, "c": 9.092, "beta": 125.17}, "sites": [["Mg", "2a", 0, 0, 0], ["Mg", "2a", 0.0027, 0, 0.3487], ["Mg", "2a", 0.3124, 0, 0.0612], ["Mg", "2a", 0.348, 0, 0.6952], ["Mg", "2a", 0.602, 0, 0.6289], ["Mg", "2a", 0.6325, 0, 0.1656], ["Mg", "4b", 0.0154, 0.3011, 0.6621], ["Mg", "4b", 0.0407, 0.355, 0.3465], ["Mg", "4b", 0.1999, 0.1997, 0.0318], ["Mg", "4b", 0.3309, 0.3269, 0.3492], ["Mg", "4b", 0.3422, 0.3421, 0.7444], ["Mg", "4b", 0.442, 0.1599, 0.9464], ["Al", "2a", 0.8212, 0, 0.5375], ["Al", "4b", 0.0956, 0.0929, 0.7162], ["Al", "4b", 0.1845, 0.1829, 0.5327], ["Al", "4b", 0.2284, 0.4066, 0.9749], ["Al", "4b", 0.2774, 0.0907, 0.348], ["Al", "4b", 0.4997, 0.3173, 0.1615]], "relaxed_in": "r²SCAN", "starting_structure": "a calculated one from the Materials Project"}, "ground_state": {"method": "r²SCAN", "program": "dft", "energy_above_hull_meV_per_atom": 7, "magnetic_order": "none"}, "notes_on_the_results": {"notes": ["At Al1, a coarser mesh of k-points changes the gradient by 6%.", "At Al2, a coarser mesh of k-points changes the gradient by 20%.", "At Al3, a coarser mesh of k-points changes the gradient by 21%.", "At Al4, a coarser mesh of k-points changes the gradient by 14%.", "At Al5, a coarser mesh of k-points changes the gradient by 12%.", "At Al6, a coarser mesh of k-points changes the gradient by 16%.", "By Löwdin's projections, Al1's p orbital along the axis of Vzz holds 1.10 electrons, and the two across it 1.11 each on average; Al4's p orbital along the axis of Vzz holds 1.14 electrons, and the two across it 1.06 each on average; Al6's p orbital along the axis of Vzz holds 1.12 electrons, and the two across it 0.98 each on average. These counts move charge from anions to cations, so they compare only between sites with like neighbours, and to about 0.03 electron. In our tests an imbalance of under 0.2 electron followed the gradient poorly.", "At Mg1, Mg2, Mg3, Mg4, Mg5, Mg6, Mg7, Mg8, Mg9, Mg10, Mg11 and Mg12, a coarser mesh of k-points may change the gradient by up to a quarter, or by 0.04 × 10²¹ V/m² where it is small.", "Where the asymmetry is near 1, Vzz's sign and axis say little."]}, "run_times": {"this_property": ["r²SCAN single point with electric field gradients, 2 runs (29 atoms): 22 s (96 k-points) and 34 s (192 k-points) on 16 vCPUs (AMD EPYC).", "r²SCAN single point (29 atoms, 180 k-points): 51 s on 16 vCPUs (AMD EPYC).", "Together these used 29 vCPU-minutes."]}}